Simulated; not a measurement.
{"formula": "CdGa2S4", "space_group": "I-4", "property": "relaxed structure and ground state", "method": {"name": "r²SCAN", "program": "ABINIT 10.8.3", "in_general": "The crystal is relaxed with density functional theory in ABINIT, a plane-wave PAW code, using r²SCAN, a meta-GGA functional, with spin. DFT starts from a learned potential's guess (PET-MAD or PET-OMat) where that lies near the starting structure, and from the starting structure too where the guess goes far. A few collinear magnetic orders are tried wherever a moment survives, and the relaxation keeps the starting symmetry unless such an order lowers it. All this is at 0 K, for perfectly ordered crystals, without zero-point energy, spin–orbit coupling, a Hubbard U or long-range dispersion forces. ABINIT's PAW files are the JTH set, which was made with PBE."}, "values": {"volume_Å3_per_atom": 22.85, "density_g_per_cm3": 3.95, "formation_energy_eV_per_atom": -0.85, "band_gap_eV": 2.71, "least_direct_gap_eV": 2.71, "magnetic_order": "none"}, "structure": {"cell": {"a": 5.599, "c": 10.204}, "sites": [["Cd", "2a", 0, 0, 0], ["Ga", "2b", 0, 0, 0.5], ["Ga", "2c", 0, 0.5, 0.25], ["S", "8g", 0.2332, 0.2268, 0.6353]], "relaxed_in": "r²SCAN", "starting_structure": "a measured one from the Crystallography Open Database", "before_relaxation": {"space_group": "I-4", "cell": {"a": 5.576, "c": 10.074}, "sites": [["Cd", "2a", 0, 0, 0], ["Ga", "2b", 0, 0, 0.5], ["Ga", "2c", 0, 0.5, 0.25], ["S", "8g", 0.23, 0.24, 0.64]]}}, "measured": ["Measured at an unlisted temperature: a = 5.576 Å and c = 10.074 Å (Hahn et al., Zeitschrift für anorganische und allgemeine Chemie 279, 241, 1955; COD 1537372). The relaxed volume is 2.1% larger. In the measured cell, the relaxed fractional coordinates put every atom within 0.09 Å of its measured place."], "notes_on_the_results": {"notes": ["Relaxed CdGa₂S₄: space group I-4, 7 atoms in the primitive cell, 22.85 Å³ per atom, 3.95 g/cm³", "Neighbours: Cd has 4 S at 2.55 Å [CdS₄ tetrahedron, angles 107 to 114°]. Ga1 has 4 S at 2.29 Å [GaS₄ tetrahedron]. Ga2 has 4 S at 2.28 Å [GaS₄ tetrahedron, angles 105 to 118°]. S has 2 Ga at 2.28 and 2.29 Å (112° apart) and 1 Cd at 2.55 Å. The shortest Cd–Ga distance is 3.79 Å and Ga–Ga 3.79 Å.", "Formation energy: −0.850 eV per atom, from hcp Cd (space group P6_3/mmc), α-Ga (space group Cmce) and orthorhombic S₈ (space group Fddd).", "Magnetism: no moments survive from a start with parallel spins.", "Band gap (r²SCAN): 2.71 eV, direct, at Γ."]}, "run_times": {"this_calculation": ["ABINIT, r²SCAN single point, 2 runs (7 atoms): 69 s (32 k-points, spin-polarised, light settings) and 84 s (128 k-points) on 16 vCPUs (AMD EPYC).", "The learned potential PET-OMat, finite-difference Hessian to precondition DFT's relaxation (7 atoms): 10 s on 4 vCPUs (Intel Xeon).", "ABINIT, r²SCAN relaxation (7 atoms, 32 k-points, 3 steps): 2.9 min on 16 vCPUs (AMD EPYC).", "ABINIT, r²SCAN single point with band energies (7 atoms, 4×4×4 k-mesh, bands at 98 k-points): 2.4 min on 16 vCPUs (AMD EPYC).", "Together these used 2.1 vCPU-hours."]}}